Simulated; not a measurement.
{"formula": "BaLaAuSe3", "space_group": "P2_1/m", "property": "relaxed structure and formation energy", "method": {"name": "r²SCAN+rVV10", "program": "dft"}, "notes": ["The values with spin–orbit coupling rest on a further run, with no atom moved. All the others leave it out.", "The hull is built from a list of measured and predicted phases of these elements, in the same method. Most of those were relaxed by a learned potential and then loosely by DFT, which in a few left the potential's cell as it was.", "In our tests the cohesive energies of 22 transition metals missed by 0.4 eV per atom on average, and a compound carries its elements' errors in proportion.", "A label such as Se1 counts that element's sites, in the structure's order.", "The formation energy is relative to bcc Ba, double hcp La, fcc Au and trigonal Se."], "caution": "Some of these results are doubtful; see the notes after them.", "structure": {"cell": {"a": 8.911, "b": 4.311, "c": 9.505, "beta": 103.9}, "sites": [["Ba", "2e", 0.1906, 0.25, 0.2392], ["La", "2e", 0.6766, 0.25, 0.1695], ["Au", "2e", 0.0979, 0.25, 0.5861], ["Se", "2e", 0.0978, 0.25, 0.8657], ["Se", "2e", 0.5628, 0.25, 0.8409], ["Se", "2e", 0.7598, 0.25, 0.4901]], "relaxed_in": "r²SCAN+rVV10", "before_relaxation": {"source": "a calculated one from the Alexandria database", "space_group": "P2_1/m", "cell": {"a": 9.001, "b": 4.356, "c": 9.633, "beta": 103.84}, "sites": [["Ba", "2e", 0.1901, 0.25, 0.2394], ["La", "2e", 0.6758, 0.25, 0.1692], ["Au", "2e", 0.1006, 0.25, 0.5875], ["Se", "2e", 0.1001, 0.25, 0.8654], ["Se", "2e", 0.5626, 0.25, 0.8433], ["Se", "2e", 0.7597, 0.25, 0.4883]]}}, "values": {"formation_energy_eV_per_atom": -1.767, "energy_above_hull_meV_per_atom": 53, "cohesive_energy_eV_per_atom": 4.83, "band_gap_eV": 0.98, "gap_is_direct": false, "least_direct_gap_eV": 0.99, "density_g_per_cm3": 6.65, "volume_Å3_per_atom": 29.54, "magnetic_order": "none", "formation_energy_with_spin_orbit_eV_per_atom": -1.762, "band_gap_with_spin_orbit_eV": 0.94, "least_direct_gap_with_spin_orbit_eV": 0.96, "dimensions_of_bonding": 3, "is_polar": false, "nearest_neighbours_Å": {"Au–Se": 2.66, "La–Se": 2.96, "Ba–Se": 3.3}, "neighbours": {"Ba": "7 Se (4 at 3.30, 2 at 3.32 and 1 at 3.45 Å)", "La": "6 Se (1 at 2.96, 4 at 3.02 and 1 at 3.04 Å) and 2 Au at 3.44 Å [LaSe₆ octahedron, angles 85 to 96°]", "Au": "4 Se (1 at 2.66, 2 at 2.69 and 1 at 2.93 Å), 2 Au at 3.00 Å and 2 La at 3.44 Å [AuSe₄ tetrahedron, uneven bonds, angles 94 to 116°]", "Se1": "1 Au at 2.66 Å, 2 La at 3.02 Å and 3 Ba (2 at 3.32 and 1 at 3.45 Å)", "Se2": "3 La (2 at 3.02 and 1 at 3.04 Å) and 2 Ba at 3.30 Å", "Se3": "3 Au (2 at 2.69 and 1 at 2.93 Å), 1 La at 2.96 Å and 2 Ba at 3.30 Å"}, "shortest_distances_of_other_pairs_Å": {"Ba–Au": 3.59}, "lowest_mixture_of_other_formulas": [{"formula": "LaSe2", "space_group": "P2_1/c", "share_of_atoms": 0.5, "formation_energy_eV_per_atom": -2.043, "structure_is_from": "the Materials Project"}, {"formula": "BaSe", "space_group": "Fm-3m", "share_of_atoms": 0.333, "formation_energy_eV_per_atom": -2.395, "structure_is_from": "the Materials Project"}, {"formula": "Au", "share_of_atoms": 0.167}], "energy_above_that_mixture_meV_per_atom": 53}, "notes_on_the_results": {"notes": ["DFT reaches this structure both by itself and after a learned potential has taken the relaxation's first steps. No distortion of lower symmetry was looked for, except any that an order of spins or orbitals brings, so the crystal may be unstable against one.", "Through its 7 Se, Ba shares faces with 2 Ba, edges with 2 Ba, 4 La and 3 Au, and corners with 6 La and 3 Au. Through its 6 Se, La shares edges with 4 Ba, 4 La and 2 Au, and corners with 6 Ba and 1 Au. Through its 4 Se, Au shares edges with 3 Ba, 2 La and 2 Au, and corners with 3 Ba, 1 La and 2 Au (Au–Se–Au 107°).", "Another structure of this formula, one built by analogy with a form of BaGdAuSe₃, in space group Cmcm, lies 44 meV per atom below the crystal. That structure has a formation energy of −1.811 eV per atom and 28.2 Å³ per atom, and is listed with 12 atoms in its primitive cell. On its own mesh of k-points, that structure's gap is 1.7 eV in r²SCAN+rVV10.", "No moments survive from a start with parallel spins.", "The band gap is indirect, from Γ to the zone-boundary point k = (0, 0, 0.5). The least direct gap lies at the zone-boundary point k = (0, 0, 0.5). Here k is in the reciprocal axes of the conventional cell.", "At its size, the gap in r²SCAN+rVV10 is typically 20 to 40% too narrow, by our tests, and can be under half the real one."], "on_the_method": {"known_error": "On compounds with a large volume per atom in our tests, it missed measured formation enthalpies by 0.06 eV per atom and volumes by 1.7% on average. Its competing phases and elements may have used any of our builds. Put on one zero, their energies agreed within 0.13 meV per atom in nine of ten, but about one magnetic run in fifty ended in another state."}}, "run_times": {"relaxation_and_ground_state": ["The learned potential PET-MAD, first guess at the structure, which DFT may not use (12 atoms): 9 s on 4 vCPUs (AMD EPYC).", "r²SCAN+rVV10 single point, 3 runs (12 atoms): from 14 s (36 k-points) to 27 s (24 k-points, spin-polarised) on 4 vCPUs (AMD EPYC), summing to 67 s.", "r²SCAN+rVV10 single point (12 atoms, 100 k-points): 9 s on 16 vCPUs (AMD EPYC).", "r²SCAN+rVV10 relaxation (12 atoms, 48 k-points, 8 steps): 16 s on 16 vCPUs (AMD EPYC).", "r²SCAN+rVV10 relaxation (12 atoms, 18 k-points, 5 steps): 28 s on 4 vCPUs (AMD EPYC).", "r²SCAN+rVV10 single point with band energies, 2 runs (12 atoms, 72 k-points): 20 s (bands at 21 k-points) and 21 s (bands at 135 k-points) on 16 vCPUs.", "r²SCAN+rVV10+SOC single point with band energies (12 atoms, 36 k-points, bands at 12 k-points): 18 s on 16 vCPUs (AMD EPYC).", "Together these used 29 vCPU-minutes."]}}